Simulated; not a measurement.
{"formula": "La2MgZn3In4", "space_group": "P-4m2", "property": "electric field gradients and quadrupole couplings", "method": {"name": "r²SCAN", "program": "dft", "known_error": "In our tests on 74 crystals, 83 quadrupole couplings of various elements lay typically 10% from the measured ones, and within 25% four times in five, though small ones can be far off."}, "notes": ["The gradients are for atoms at rest. Vzz is the tensor's principal value of largest size. A coupling is the size of eQVzz/h, for the isotope's tabulated quadrupole moment Q (Stone, IAEA, INDC(NDS)-0833, 2021). A site's number counts its element's sites in the structure's order.", "Spin–orbit coupling is left out, which can move the gradients at and beside In. In our tests it moved some heavy elements' by next to nothing, and Bi's in Bi₂Se₃ by over half."], "caution": "Some of these results are doubtful; see the notes after them.", "values": {"sites": {"La": {"Vzz_1e21_V_per_m2": 6.46, "asymmetry": 0.42, "isotope": "139La", "quadrupole_coupling_size_MHz": 32.2, "highest_NQR_line_MHz": 6.77}, "Mg": {"Vzz_1e21_V_per_m2": -1.02, "asymmetry": 0.0, "isotope": "25Mg", "quadrupole_coupling_size_MHz": 4.92, "highest_NQR_line_MHz": 1.48}, "Zn1": {"Vzz_1e21_V_per_m2": -1.37, "asymmetry": 0.0, "isotope": "67Zn", "quadrupole_coupling_size_MHz": 4.04, "highest_NQR_line_MHz": 1.21}, "Zn2": {"Vzz_1e21_V_per_m2": -0.47, "asymmetry": 0.27, "isotope": "67Zn", "quadrupole_coupling_size_MHz": 1.4, "highest_NQR_line_MHz": 0.414}, "In1": {"Vzz_1e21_V_per_m2": -11.5, "asymmetry": 0.0, "Vzz_axis": "along c", "isotope": "115In", "quadrupole_coupling_size_MHz": 216, "highest_NQR_line_MHz": 35.9}, "In2": {"Vzz_1e21_V_per_m2": -12.3, "asymmetry": 0.0, "Vzz_axis": "along c", "isotope": "115In", "quadrupole_coupling_size_MHz": 229, "highest_NQR_line_MHz": 38.2}, "In3": {"Vzz_1e21_V_per_m2": 2.68, "asymmetry": 0.7, "Vzz_axis": "at right angles to c", "isotope": "115In", "quadrupole_coupling_size_MHz": 50.1, "highest_NQR_line_MHz": 8.0}}}, "structure": {"cell": {"a": 4.491, "c": 11.717}, "sites": [["La", "2g", 0, 0.5, 0.2567], ["Mg", "1a", 0, 0, 0], ["Zn", "1b", 0.5, 0.5, 0], ["Zn", "2g", 0, 0.5, 0.6377], ["In", "1c", 0.5, 0.5, 0.5], ["In", "1d", 0, 0, 0.5], ["In", "2g", 0, 0.5, 0.8582]], "relaxed_in": "r²SCAN", "starting_structure": "a calculated one from the Alexandria database"}, "ground_state": {"method": "r²SCAN", "program": "dft", "energy_above_hull_meV_per_atom": 23, "magnetic_order": "none"}, "notes_on_the_results": {"notes": ["By Löwdin's projections, In1's p orbital along the axis of Vzz holds 1.05 electrons, and the two across it 0.78 each on average; In2's p orbital along the axis of Vzz holds 1.05 electrons, and the two across it 0.78 each on average; In3's p orbital along the axis of Vzz holds 1.02 electrons, and the two across it 1.07 each on average. These counts move charge from anions to cations, so they compare only between sites with like neighbours, and to about 0.03 electron. In our tests such counts followed large changes of a gradient, but not always those of about 10%.", "At La, Mg, Zn1 and Zn2, a coarser mesh of k-points may change the gradient by up to a quarter, or by 0.04 × 10²¹ V/m² where it is small."]}, "run_times": {"this_property": ["r²SCAN single point with electric field gradients (10 atoms, 1,620 k-points): 40 s on 16 vCPUs (AMD EPYC).", "r²SCAN single point with electric field gradients (10 atoms, 784 k-points): 54 s on 4 vCPUs (AMD EPYC).", "r²SCAN single point (10 atoms, 384 k-points): 43 s on 4 vCPUs (AMD EPYC).", "Together these used 17 vCPU-minutes."]}}